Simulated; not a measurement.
{"formula": "Cu2Sb3", "space_group": "R-3c", "property": "plasma frequency and Fermi velocity", "method": {"name": "r²SCAN", "program": "The DFT code and BoltzTraP2 26.3.1", "known_error": "In our tests on 28 metals, its plasma frequencies missed the measured ones by 13% in the median and were mostly too high, most of all in the magnets Fe and FeSn, at 1.7 and 2.6 times the measured."}, "notes": ["BoltzTraP2 interpolated the bands from 1914 irreducible k-points. The sums over the Fermi surface are at 300 K, without spin–orbit coupling. The plasma frequency is Drude's, unscreened. All electrons are taken to have one mean free path λ, which isn't calculated. Correlations that make electrons heavier are left out."], "values": {"plasma_frequency_eV": 5.85, "rms_fermi_velocity_1e5_m_per_s": 8.65, "resistivity_times_mean_free_path_1e-16_ohm_m2": 13.2, "lowest_plasma_frequency_eV": 5.82, "highest_plasma_frequency_eV": 5.91, "resistivity_times_mean_free_path_along_best_axis_1e-16_ohm_m2": 12.8, "resistivity_times_mean_free_path_along_worst_axis_1e-16_ohm_m2": 13.3}, "structure": {"cell": {"a": 7.021, "c": 15.165}, "sites": [["Cu", "12c", 0, 0, 0.1653], ["Sb", "18e", 0.3428, 0, 0.25]], "relaxed_in": "r²SCAN", "starting_structure": "a calculated one from the Alexandria database"}, "ground_state": {"method": "r²SCAN", "program": "dft", "energy_above_hull_meV_per_atom": 108, "magnetic_order": "none"}, "notes_on_the_results": {"notes": ["The plasma frequency is 5.82 eV in the ab plane and 5.91 along c, with a root mean square of 5.85. On their own k-mesh, these sums have 0.38 states per eV and atom at the Fermi level.", "The resistivity times λ is 13.3 × 10⁻¹⁶ Ω m² in the ab plane and 12.8 along c, with a harmonic mean of 13.2."]}, "run_times": {"this_property": ["r²SCAN single point with band energies (10 atoms, 6×6×6 k-mesh, bands at 44 k-points): 24 s on 4 vCPUs (Intel Xeon).", "r²SCAN single point with band energies, 9 runs (10 atoms, 6×6×6 k-mesh): from 13 s (bands at 116 k-points) to 49 s (bands at 320 k-points) on 16 vCPUs, summing to 3.7 min.", "BoltzTraP2, band interpolation and Boltzmann transport, 5 runs (10 atoms, 6 bands): from 7 s (44 irreducible k-points) to 29 s (1,914 irreducible k-points) on 4 vCPUs (AMD EPYC), summing to 64 s.", "Together these used 65 vCPU-minutes."]}}